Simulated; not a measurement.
{"formula": "Au3SnSb2", "space_group": "I4/mmm", "property": "electric field gradients and quadrupole couplings", "method": {"name": "r²SCAN", "program": "dft", "known_error": "These runs use's own PAW data, which differ from the ground state's."}, "notes": ["The gradients are for atoms at rest. Vzz is the tensor's principal value of largest size. A coupling is the size of eQVzz/h, for the isotope's tabulated quadrupole moment Q (Stone, IAEA, INDC(NDS)-0833, 2021). A site's number counts its element's sites in the structure's order.", "Spin–orbit coupling is left out, which can move the gradients at and beside Au, Sn and Sb. In our tests it moved some heavy elements' by next to nothing, and Bi's in Bi₂Se₃ by over half."], "caution": "Some of these results are doubtful; see the notes after them.", "structure": {"cell": {"a": 4.01, "c": 17.399}, "sites": [["Au", "2a", 0, 0, 0], ["Au", "4e", 0, 0, 0.3307], ["Sn", "2b", 0, 0, 0.5], ["Sb", "4e", 0, 0, 0.1577]], "relaxed_in": "r²SCAN", "starting_structure": "a calculated one from the Alexandria database"}, "values": {"sites": {"Au1": {"Vzz_1e21_V_per_m2": -21.3, "asymmetry": 0.0, "Vzz_axis": "along c (towards a neighbouring Sb)", "isotope": "197Au", "quadrupole_coupling_size_MHz": 282, "highest_NQR_line_MHz": 141}, "Au2": {"Vzz_1e21_V_per_m2": 8.18, "asymmetry": 0.0, "Vzz_axis": "along c (along its bonds to Sb and Sn)", "isotope": "197Au", "quadrupole_coupling_size_MHz": 108, "highest_NQR_line_MHz": 54.1}, "Sn": {"Vzz_1e21_V_per_m2": 10.4, "asymmetry": 0.0}, "Sb": {"Vzz_1e21_V_per_m2": -8.65, "asymmetry": 0.0, "isotope": "121Sb", "quadrupole_coupling_size_MHz": 114, "highest_NQR_line_MHz": 34.1}}}, "ground_state": {"method": "r²SCAN", "program": "dft", "energy_above_hull_meV_per_atom": 18, "magnetic_order": "none"}, "notes_on_the_results": {"notes": ["By Löwdin's projections in the DFT code, Au1's d orbitals hold 9.58 electrons, and dxy + dx²−y² − (dxz + dyz)/2 − dz² is +0.04, with z along the axis of Vzz; Au2's d orbitals hold 9.64 electrons, and dxy + dx²−y² − (dxz + dyz)/2 − dz² is −0.05, with z along the axis of Vzz. These counts move charge from anions to cations, so they compare only between sites with like neighbours, and to about 0.03 electron. A positive imbalance makes Vzz more positive, but uneven p orbitals, which aren't counted, often outweigh it.", "The gradient at Au1 and Au2 is less sure than the known error says. Those of linear gold(I) were 11 to 38% too small, and those of square-planar gold(III) up to 1.9 mm/s off, most of all where the measured one is near zero.", "At Sn and Sb, a coarser mesh of k-points may change the gradient by up to a quarter, or by 0.04 × 10²¹ V/m² where it is small."]}, "run_times": {"this_property": ["r²SCAN single point with electric field gradients (6 atoms, 3,087 k-points): 1.7 min on 4 vCPUs (Intel Xeon).", "r²SCAN single point with electric field gradients on a coarser k-mesh as a check (6 atoms, 1,600 k-points): 27 s on 4 vCPUs (Intel Xeon).", "r²SCAN single point (6 atoms, 576 k-points): 14 s on 4 vCPUs (AMD EPYC).", "Together these used 9.6 vCPU-minutes."]}}